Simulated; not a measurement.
{"formula": "SrIn5Ga2", "space_group": "Immm", "property": "optical response and colour of a metal", "method": {"name": "r²SCAN", "program": "dft", "known_error": "In our tests on 21 metals, its reflectance near 633 nm missed the measured one by 4 percentage points in the median, but by 19 to 28 in copper, TiN and AuAl₂, and in an earlier test by 38 in VN."}, "notes": ["The spectrum is that of independent particles, without local fields or spin–orbit coupling. The free electrons' damping isn't calculated, but taken as 0.1 eV. The transitions between bands are smeared by 0.1 eV, and their lifetimes, which would smooth peaks and dips, are left out.", "A reflectance is a flat surface's at normal incidence, and the colour is that of its mirror reflection in daylight. They and ε are means over polarisations. The film is free-standing and has that mean ε, and the sunlight is AM1.5G. The sphere is far smaller than the wavelength, and a value for a range is a mean over photon energy.", "The lowest plasmon is taken as the first energy at which ε₁ rises through zero with an ε₂ under 2, or under 5 if that zero is sharp. The strongest peak of energy loss can lie far higher. Over 8 eV ε₁ often grazes zero, so the plasmon can be many eV wide, and another zero could have counted. Its energy hasn't been tested against measurement."], "values": {"unscreened_plasma_energy_of_free_electrons_eV": 5.53, "least_unscreened_plasma_energy_over_polarisations_eV": 3.87, "polarisation_of_plasmon_and_onset": "along b", "lowest_plasmon_eV": 11.19, "interband_onset_eV": null, "reflectance_percent": {"450 nm": 77, "550 nm": 76, "633 nm": 74, "650 nm": 73}, "permittivity_at_633_nm": {"ε1": -19, "ε2": 35}, "interband_ε2": {"0.5 eV": 85, "0.75 eV": 65, "1 eV": 58, "1.25 eV": 46, "1.5 eV": 46, "2 eV": 34, "3 eV": 12, "5 eV": 2.3}, "plasmonic_quality_−ε1/ε2_at_633_nm": 0.53, "colour_CIELAB": {"L*": 90, "a*": 0, "b*": -1, "C*": 1}, "sunlight_absorbed_by_an_opaque_piece_percent": 26, "daylight_through_a_10_nm_film_percent": 12, "width_of_hyperbolic_range_eV": 0.0, "absorption_of_a_small_sphere_in_water_um2_per_um3": {"400 to 700 nm": 7.5, "700 to 1350 nm": 2.7}, "mean_interband_ε2_from_800_to_2500_nm": 58}, "structure": {"cell": {"a": 4.517, "b": 9.175, "c": 10.106}, "sites": [["Sr", "2a", 0, 0, 0], ["In", "2d", 0.5, 0, 0.5], ["In", "8l", 0, 0.1965, 0.3474], ["Ga", "4j", 0.5, 0, 0.2351]], "relaxed_in": "r²SCAN", "starting_structure": "a calculated one from the Alexandria database"}, "ground_state": {"method": "r²SCAN", "program": "dft", "energy_above_hull_meV_per_atom": 83, "magnetic_order": "none"}, "notes_on_the_results": {"notes": ["The free electrons' plasma energy is 5.53 eV (5.5 along a, 6.9 along b and 3.9 along c). The plasmon is given for light polarised along b, where the crystal conducts best. With the transitions between bands, the lowest plasmon lies at 11.19 eV, where that polarisation's ε₁ rises through zero and ε₂, with the free electrons' part, is 0.12.", "For light polarised along b, the ε₂ of the transitions between bands is already over 1 at 0.3 eV, the lowest energy that is looked at, so no onset is given. A clear window, in which it stays under 1 just above the plasmon, is looked for only where the plasmon lies under 5 eV.", "At 633 nm, by axis, ε is −16 + 37i along a, −33 + 25i along b and −6.9 + 43i along c. Depending on the polarisation, it reflects 71% along a, 82% along b and 68% along c, a contrast of 14 points.", "The absorption of a small sphere of it in water has no strong, clear peak between 0.5 and 5 eV, but rises to 104 μm² per μm³ by 5 eV. The sphere's plasmon needs ε₁ near −3.5 and a small ε₂.", "From 0.86 eV to 1.63 eV, ε₁ is negative for one polarisation and positive for another. But to count as hyperbolic it has to be larger in size than ε₂ in both, and no such range is 0.05 eV wide. Within that stretch it comes nearest at 1.29 eV, where ε is −8.5 + 39i along a, −39 + 59i along b and 11 + 44i along c."]}, "run_times": {"this_property": ["r²SCAN single point with independent-particle optics (8 atoms, 320 k-points, 80-point k-mesh for the optics, 115 bands, k·p interpolation between the k-points): 74 s on 4 vCPUs (AMD EPYC)."]}}